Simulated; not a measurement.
{"formula": "GeSe", "space_group": "Pnma", "property": "a calculation that gave no result", "of": {"calculation": "a search for hops in a learned potential", "settings": {"ion": "Se", "by": "interstitial"}}, "method": {"name": "a search for hops in a learned potential, for the crystal as relaxed in r²SCAN+rVV10", "program": "UPET 0.3.1, and the DFT code"}, "notes": ["The remaining notes are on the crystal's structure and ground state.", "A real form can lie above another if it is made at high pressure or temperature. DFT can also misrank two forms, as r²SCAN puts rutile above anatase, and hcp Co above bcc."], "caution": "The crystal's structure or ground state is in some doubt; see the notes after the results.", "structure": {"cell": {"a": 10.957, "b": 3.798, "c": 4.547}, "sites": [["Ge", "4c", 0.1242, 0.25, 0.1164], ["Se", "4c", 0.3518, 0.25, 0.9896]], "relaxed_in": "r²SCAN+rVV10", "starting_structure": "a measured one from the Crystallography Open Database"}, "ground_state": {"method": "r²SCAN+rVV10", "program": "dft", "energy_above_hull_meV_per_atom": 29, "magnetic_order": "none"}, "notes_on_the_results": {"notes": ["No barrier is given for interstitial Se, since the search in the learned potential failed to reach the saddle of a hop that may decide the barrier, and a second search, in PET-OMat, gave no sound path either. So DFT had no sound path to calculate. The search ran in the learned potential PET-MAD, in a supercell of 64 atoms that repeats every 11.8 Å, with the crystal's lattice held. The interstitial and its saddles were then relaxed again in a cell of 320 atoms (20.8 Å), whose energies are given. The potential has no notion of charge. The interstitial can rest in several forms. Form A is a pair of Se atoms 2.33 Å apart that share one Se site. Form B, which is 0.01 eV lower, is at (0.04, 0.25, 0.90), with 1 Ge at 2.23 Å, 2 more Ge at 2.76 Å and 3 Se at 2.93 to 3.09 Å. Form C, which is 0.16 eV higher, is a pair of Se atoms 2.32 Å apart that share one Se site. Form D, which is 0.32 eV higher, is a pair of Se atoms 2.29 Å apart that share one Se site. Energies are counted from the interstitial's lowest form. The interstitial's lowest hops are one from form A to form C, in which 3 atoms move together, by 1.68, 1.31 and 1.10 Å, with its saddle at 0.32 eV (0.53 in the smaller cell); one from form B to form B, of 2.30 Å, at 0.41 eV; one from form B to form A, in which 2 atoms move together, by 2.07 and 1.06 Å, at 0.41 eV; one from form A to form D, in which the interstitial only turns in place, 2 atoms moving by 1.32 and 0.95 Å, at 0.41 eV; one from form B to form D, in which 2 atoms move together, by 2.12 and 1.05 Å, at 0.42 eV. Of 40 candidate hops, 12 were followed to a saddle. As the potential relaxes them, without DFT, the hops that it followed to a saddle cross the crystal along b at 0.41 eV, which is at best an upper limit. That figure doesn't count as a value. Halfway along, and roughly relaxed by the potential in the smaller cell, 2 hops whose saddles weren't reached lie at 0.21 eV and 0.41 eV. The search broke down there, so that is no result. One of their bands had its highest image at 11.99 eV when given up, which is no result either. The search was then repeated with PET-OMat as the potential. As the potential relaxes them, without DFT, the hops that it followed to a saddle cross the crystal along b at 0.37 eV, which is at best an upper limit. That figure doesn't count as a value. Halfway along, and roughly relaxed by the potential in the smaller cell, one hop whose saddle wasn't reached lies at 0.37 eV. The search broke down there, so that is no result. Every barrier, place, length and energy here, but the perfect crystal's, comes from structures that the learned potential relaxed and DFT didn't. Fixed settings of the search for hops, unless a run says otherwise: BFGS relaxes the defect's forms to 0.015 eV/Å or for 150 steps, whichever comes first. A band starts with 5 to 9 images between its ends, and has springs of 1 eV/Å² and the improved tangent. FIRE moves it to 0.3 eV/Å or for 25 steps, and then, with its top image climbing and looser limits for the others, to 0.04 eV/Å or for 80 steps. A band that passes a resting place is split there. A top image that hasn't settled is then moved on its own, by BFGS. A hop is given up if its ends relax to other places, if over 0.12 eV/Å is left on its top image, or if an atom jumps over 2.2 Å between images. In a larger cell BFGS relaxes each form and saddle to 0.01 eV/Å or for 110 steps, with a saddle kept from moving along its band. Any band still running 120 minutes into the search is stopped, and so is any relaxation at 180 minutes. Within one search, any second potential only recalculates the energies, with no atom moved, and its figures aren't given here.", "The remaining notes are on the crystal's structure and ground state.", "The crystal lies 29 meV per atom above another structure of this formula, one from Alexandria in space group R-3m.", "At its size, the gap in r²SCAN+rVV10 is typically 20 to 40% too narrow, by our tests, and can be under half the real one."]}, "run_times": {"this_calculation": ["The learned potential PET-MAD, relaxations and nudged elastic bands for an interstitial's hops (65 atoms, at least 12 paths, minima and saddles relaxed again with 321 atoms): 39 min on 16 vCPUs (AMD EPYC).", "The learned potential PET-OMat, relaxations and nudged elastic bands for an interstitial's hops (65 atoms, at least 9 paths, minima and saddles relaxed again with 321 atoms): 12 min on 16 vCPUs (AMD EPYC).", "Together these used 14 vCPU-hours."]}}